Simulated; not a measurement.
{"formula": "Ba2CaAg2", "space_group": "P4/mbm", "property": "Bader charges", "method": {"name": "r²SCAN, with Bader's analysis of the density", "program": "our DFT code", "known_error": "In our tests on over 100 crystals, our DFT code's and VASP's mean charges of an element differed by 0.01 e in the median, and by about 0.3 e at most, in perchlorates, where our DFT code's match a calculation with all the electrons."}, "notes": ["A Bader charge is not an oxidation state: in a salt it's usually smaller, and in an alloy it also counts how the atoms share the space.", "Our own script averages the atoms' charges, and gives any maximum of the density on a bond between two like atoms of a non-metal or metalloid to those atoms.", "Electrons between the atoms, as in an electride, count as an atom's unless the density has a maximum there."], "values": {"mean_charges_e": {"Ba": 1.03, "Ca": 0.66, "Ag": -1.36}, "mean_basin_volumes_Å3": {"Ba": 33.6, "Ca": 31.6, "Ag": 42.5}}, "structure": {"cell": {"a": 8.778, "c": 4.772}, "sites": [["Ba", "4g", 0.1709, 0.6709, 0], ["Ca", "2b", 0, 0, 0.5], ["Ag", "4h", 0.379, 0.879, 0.5]], "relaxed_in": "r²SCAN", "starting_structure": "a calculated one from the Alexandria database"}, "ground_state": {"method": "r²SCAN", "program": "our DFT code", "energy_above_hull_meV_per_atom": 14, "magnetic_order": "none"}, "run_times": {"this_property": ["Our DFT code, r²SCAN single point with Bader charges (10 atoms, 224 k-points): 35 s on 4 vCPUs (AMD EPYC)."]}}